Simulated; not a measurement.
{"material": "amorphous Hf₀.₈Sc₀.₂O₁.₃₈N₀.₃₅ on GaN", "family": "amorphous insulators on GaN and silicon carbide", "design": {"channel": "GaN", "host": "Hf", "guest": "Sc", "share": 0.2, "nitrogen": 0.2}, "what": "one periodic stack of amorphous Hf₀.₈Sc₀.₂O₁.₃₈N₀.₃₅ and GaN(0001), with two interfaces", "formula": "Ga120Hf32Sc8H18N136O61", "method": "Quenched from the melt with the learned potential PET-MAD, and partly relaxed in r²SCAN with the channel's inner planes held. The barriers use this stack's line-up, HSE06 edges for the channel, and dielectric-dependent PBE0 edges for the vibrating glass. The channel is two mirrored halves, whose backs are capped with hydrogen and face each other across a gap.", "check_against_measurements": {"summary": "Barriers for holes were compared with 18 photoemission values from three groups, mostly of simple oxides on GaN. A change of insulator within one group's values was 0.63 eV off, against 1.03 eV for predicting no change, but among the metal oxides alone it was hardly better than predicting no change. Barriers for electrons failed the same check (1.6 eV off, no better than no change), and oxynitrides, the interface's own dipole and the other properties are unchecked.", "properties": {"barrier for holes": {"bar": "missed, with an error in a change of 0.63 eV, where 0.5 was allowed and predicting no change gives 1.03", "least_change_taken_as_resolved": "0.65 eV"}}, "failed": {"barrier for electrons": "an error in a change of 1.63 eV, against a bar of 0.50 and 1.60 for predicting no change"}}, "known_limit": "Against 12 measured cases on GaN and SiC, ten of this method's conduction edges were within about 0.8 eV, as often high as low. MgO's was about 3 eV too low, and that of an oxide of Al and Ti 1.5 eV too high. So a change in the barrier for electrons between insulators was no better than predicting none.", "caveats": ["By our own rule, a cell is partly crystallised if its cations' strongest Bragg peak is over half a perfect crystal's. Glassy ones have 0.15 to 0.4 of it, and some lie between.", "The hybrid's gaps of these glasses can miss those of real films by about 2 eV either way. Silica's is 9.9 eV against a measured 8.9 (Afanas'ev and Stesmans, 2000), and MgO's barriers on GaN are 2.3 eV for holes and 0.1 for electrons, against a measured 1.2 and 2.8 (Supardan and colleagues, 2019)."], "against_photoemission": "This very pair wasn't compared. In the check's HfO₂ on GaN, the barrier for holes is 0.31 eV above the median of 2 series of measurements (whose values span 1.3 eV). Nitrogen moves the valence edge, and this design may miss by another amount.", "quench_ps": 13.8, "partly_crystallised": false, "strongest_bragg_peak_of_the_cations": 0.236, "barriers_ev": {"electrons": 1.068, "holes": 0.397}, "r2scan_gap_at_one_k_point_ev": 1.94, "largest_force_left_ev_angstrom": 0.091, "structure_from_learned_potential": {"lattice_angstrom": [[9.567, 5.524, 0.0], [-9.567, 5.524, 0.0], [0.0, 0.0, 44.502]], "sites_fractional": [["Ga", 0.9977, 0.501, 0.6319], ["Ga", 0.1652, 0.8332, 0.6321], ["Ga", 0.9969, 0.9991, 0.6326], ["Ga", 0.1657, 0.3347, 0.6306], ["Ga", 0.3349, 0.6718, 0.6309], ["Ga", 0.3276, 0.1619, 0.6279], ["Ga", 0.4991, 0.5053, 0.6273], ["Ga", 0.6675, 0.8371, 0.6318], ["Ga", 0.5003, 0.0018, 0.6311], ["Ga", 0.6691, 0.3341, 0.6306], ["Ga", 0.8337, 0.6688, 0.6317], ["Ga", 0.8319, 0.1685, 0.6311], ["N", 0.1649, 0.6672, 0.6166], ["N", 0.3308, 0.998, 0.6157], ["N", 0.1628, 0.1667, 0.6164], ["N", 0.3302, 0.5014, 0.6157], ["N", 0.5015, 0.8356, 0.6158], ["N", 0.498, 0.3331, 0.617], ["N", 0.6689, 0.6692, 0.6159], ["N", 0.834, 0.0032, 0.6168], ["N", 0.6669, 0.1678, 0.6161], ["N", 0.833, 0.5024, 0.6165], ["N", 0.9996, 0.8352, 0.6167], ["N", 0.9988, 0.3353, 0.6165], ["Ga", 0.1663, 0.6668, 0.5727], ["Ga", 0.3329, 0.9986, 0.5721], ["Ga", 0.1652, 0.1664, 0.5722], ["Ga", 0.3321, 0.5003, 0.5719], ["Ga", 0.5005, 0.8336, 0.5724], ["Ga", 0.5002, 0.3331, 0.5721], ["Ga", 0.6682, 0.668, 0.5721], ["Ga", 0.8335, 0.0004, 0.5728], ["Ga", 0.6667, 0.1663, 0.5723], ["Ga", 0.8338, 0.5009, 0.5725], ["Ga", 0.0002, 0.8337, 0.5728], ["Ga", 0.9995, 0.3337, 0.5725], ["N", 0.0, 0.5, 0.5577], ["N", 0.1667, 0.8333, 0.5577], ["N", 0.0, 0.0, 0.5577], ["N", 0.1667, 0.3333, 0.5577], ["N", 0.3333, 0.6667, 0.5577], ["N", 0.3333, 0.1667, 0.5577], ["N", 0.5, 0.5, 0.5577], ["N", 0.6667, 0.8333, 0.5577], ["N", 0.5, 0.0, 0.5577], ["N", 0.6667, 0.3333, 0.5577], ["N", 0.8333, 0.6667, 0.5577], ["N", 0.8333, 0.1667, 0.5577], ["Ga", 0.0, 0.5, 0.5138], ["Ga", 0.1667, 0.8333, 0.5138], ["Ga", 0.0, 0.0, 0.5138], ["Ga", 0.1667, 0.3333, 0.5138], ["Ga", 0.3333, 0.6667, 0.5138], ["Ga", 0.3333, 0.1667, 0.5138], ["Ga", 0.5, 0.5, 0.5138], ["Ga", 0.6667, 0.8333, 0.5138], ["Ga", 0.5, 0.0, 0.5138], ["Ga", 0.6667, 0.3333, 0.5138], ["Ga", 0.8333, 0.6667, 0.5138], ["Ga", 0.8333, 0.1667, 0.5138], ["N", 0.1667, 0.6667, 0.4994], ["N", 0.3333, 1.0, 0.4994], ["N", 0.1667, 0.1667, 0.4994], ["N", 0.3333, 0.5, 0.4994], ["N", 0.5, 0.8333, 0.4994], ["N", 0.5, 0.3333, 0.4994], ["N", 0.6667, 0.6667, 0.4994], ["N", 0.8333, 1.0, 0.4994], ["N", 0.6667, 0.1667, 0.4994], ["N", 0.8333, 0.5, 0.4994], ["N", 0.0, 0.8333, 0.4994], ["N", 1.0, 0.3333, 0.4994], ["Ga", 0.1667, 0.6667, 0.4554], ["Ga", 0.3333, 1.0, 0.4554], ["Ga", 0.1667, 0.1667, 0.4554], ["Ga", 0.3333, 0.5, 0.4554], ["Ga", 0.5, 0.8333, 0.4554], ["Ga", 0.5, 0.3333, 0.4554], ["Ga", 0.6667, 0.6667, 0.4554], ["Ga", 0.8333, 1.0, 0.4554], ["Ga", 0.6667, 0.1667, 0.4554], ["Ga", 0.8333, 0.5, 0.4554], ["Ga", 0.0, 0.8333, 0.4554], ["Ga", 1.0, 0.3333, 0.4554], ["N", 0.0, 0.5, 0.441], ["N", 0.1667, 0.8333, 0.441], ["N", 0.0, 0.0, 0.441], ["N", 0.1667, 0.3333, 0.441], ["N", 0.3333, 0.6667, 0.441], ["N", 0.3333, 0.1667, 0.441], ["N", 0.5, 0.5, 0.441], ["N", 0.6667, 0.8333, 0.441], ["N", 0.5, 0.0, 0.441], ["N", 0.6667, 0.3333, 0.441], ["N", 0.8333, 0.6667, 0.441], ["N", 0.8333, 0.1667, 0.441], ["Ga", 0.0, 0.5, 0.397], ["Ga", 0.1667, 0.8333, 0.397], ["Ga", 0.0, 0.0, 0.397], ["Ga", 0.1667, 0.3333, 0.397], ["Ga", 0.3333, 0.6667, 0.397], ["Ga", 0.3333, 0.1667, 0.397], ["Ga", 0.5, 0.5, 0.397], ["Ga", 0.6667, 0.8333, 0.397], ["Ga", 0.5, 0.0, 0.397], ["Ga", 0.6667, 0.3333, 0.397], ["Ga", 0.8333, 0.6667, 0.397], ["Ga", 0.8333, 0.1667, 0.397], ["N", 0.1667, 0.6667, 0.3827], ["N", 0.3333, 1.0, 0.3827], ["N", 0.1667, 0.1667, 0.3827], ["N", 0.3333, 0.5, 0.3827], ["N", 0.5, 0.8333, 0.3827], ["N", 0.5, 0.3333, 0.3827], ["N", 0.6667, 0.6667, 0.3827], ["N", 0.8333, 1.0, 0.3827], ["N", 0.6667, 0.1667, 0.3827], ["N", 0.8333, 0.5, 0.3827], ["N", 0.0, 0.8333, 0.3827], ["N", 1.0, 0.3333, 0.3827], ["H", 0.3333, 1.0, 0.3597], ["H", 0.1667, 0.1667, 0.3597], ["H", 0.3333, 0.5, 0.3597], ["H", 0.5, 0.8333, 0.3597], ["H", 0.6667, 0.6667, 0.3597], ["H", 0.6667, 0.1667, 0.3597], ["H", 0.8333, 0.5, 0.3597], ["H", 0.0, 0.8333, 0.3597], ["H", 1.0, 0.3333, 0.3597], ["Ga", 0.006, 0.4983, 0.9999], ["Ga", 0.1747, 0.831, 0.0005], ["Ga", 0.001, 0.9976, 0.0082], ["Ga", 0.1704, 0.3317, 0.9985], ["Ga", 0.3364, 0.6626, 0.9983], ["Ga", 0.3281, 0.1602, 0.0009], ["Ga", 0.5042, 0.5016, 0.9997], ["Ga", 0.6679, 0.8371, 0.9987], ["Ga", 0.5007, 0.998, 0.0015], ["Ga", 0.6665, 0.3317, 0.9998], ["Ga", 0.8376, 0.6647, 0.0005], ["Ga", 0.8378, 0.1674, 0.0002], ["N", 0.1703, 0.6628, 0.0149], ["N", 0.334, 0.9989, 0.0157], ["N", 0.1663, 0.1658, 0.0156], ["N", 0.3364, 0.4971, 0.0142], ["N", 0.4999, 0.8311, 0.0148], ["N", 0.4987, 0.3304, 0.0133], ["N", 0.6724, 0.6707, 0.0139], ["N", 0.835, 0.0002, 0.0148], ["N", 0.6696, 0.1665, 0.014], ["N", 0.8353, 0.4955, 0.0143], ["N", 0.0055, 0.8321, 0.0143], ["N", 0.0042, 0.3316, 0.0143], ["Ga", 0.1676, 0.6656, 0.0583], ["Ga", 0.3334, 0.9997, 0.0589], ["Ga", 0.1685, 0.169, 0.0595], ["Ga", 0.3339, 0.5002, 0.0579], ["Ga", 0.4992, 0.8322, 0.0582], ["Ga", 0.5002, 0.3336, 0.058], ["Ga", 0.6672, 0.6674, 0.0579], ["Ga", 0.8313, 0.9998, 0.0593], ["Ga", 0.6669, 0.1669, 0.0582], ["Ga", 0.8338, 0.4988, 0.0582], ["Ga", 0.0009, 0.8313, 0.0593], ["Ga", 0.001, 0.3335, 0.0581], ["N", 0.0, 0.5, 0.0727], ["N", 0.1667, 0.8333, 0.0727], ["N", 0.0, 0.0, 0.0727], ["N", 0.1667, 0.3333, 0.0727], ["N", 0.3333, 0.6667, 0.0727], ["N", 0.3333, 0.1667, 0.0727], ["N", 0.5, 0.5, 0.0727], ["N", 0.6667, 0.8333, 0.0727], ["N", 0.5, 0.0, 0.0727], ["N", 0.6667, 0.3333, 0.0727], ["N", 0.8333, 0.6667, 0.0727], ["N", 0.8333, 0.1667, 0.0727], ["Ga", 0.0, 0.5, 0.1167], ["Ga", 0.1667, 0.8333, 0.1167], ["Ga", 0.0, 0.0, 0.1167], ["Ga", 0.1667, 0.3333, 0.1167], ["Ga", 0.3333, 0.6667, 0.1167], ["Ga", 0.3333, 0.1667, 0.1167], ["Ga", 0.5, 0.5, 0.1167], ["Ga", 0.6667, 0.8333, 0.1167], ["Ga", 0.5, 0.0, 0.1167], ["Ga", 0.6667, 0.3333, 0.1167], ["Ga", 0.8333, 0.6667, 0.1167], ["Ga", 0.8333, 0.1667, 0.1167], ["N", 0.1667, 0.6667, 0.1311], ["N", 0.3333, 1.0, 0.1311], ["N", 0.1667, 0.1667, 0.1311], ["N", 0.3333, 0.5, 0.1311], ["N", 0.5, 0.8333, 0.1311], ["N", 0.5, 0.3333, 0.1311], ["N", 0.6667, 0.6667, 0.1311], ["N", 0.8333, 1.0, 0.1311], ["N", 0.6667, 0.1667, 0.1311], ["N", 0.8333, 0.5, 0.1311], ["N", 0.0, 0.8333, 0.1311], ["N", 1.0, 0.3333, 0.1311], ["Ga", 0.1667, 0.6667, 0.1751], ["Ga", 0.3333, 1.0, 0.1751], ["Ga", 0.1667, 0.1667, 0.1751], ["Ga", 0.3333, 0.5, 0.1751], ["Ga", 0.5, 0.8333, 0.1751], ["Ga", 0.5, 0.3333, 0.1751], ["Ga", 0.6667, 0.6667, 0.1751], ["Ga", 0.8333, 1.0, 0.1751], ["Ga", 0.6667, 0.1667, 0.1751], ["Ga", 0.8333, 0.5, 0.1751], ["Ga", 0.0, 0.8333, 0.1751], ["Ga", 1.0, 0.3333, 0.1751], ["N", 0.0, 0.5, 0.1895], ["N", 0.1667, 0.8333, 0.1895], ["N", 0.0, 0.0, 0.1895], ["N", 0.1667, 0.3333, 0.1895], ["N", 0.3333, 0.6667, 0.1895], ["N", 0.3333, 0.1667, 0.1895], ["N", 0.5, 0.5, 0.1895], ["N", 0.6667, 0.8333, 0.1895], ["N", 0.5, 0.0, 0.1895], ["N", 0.6667, 0.3333, 0.1895], ["N", 0.8333, 0.6667, 0.1895], ["N", 0.8333, 0.1667, 0.1895], ["Ga", 0.0, 0.5, 0.2334], ["Ga", 0.1667, 0.8333, 0.2334], ["Ga", 0.0, 0.0, 0.2334], ["Ga", 0.1667, 0.3333, 0.2334], ["Ga", 0.3333, 0.6667, 0.2334], ["Ga", 0.3333, 0.1667, 0.2334], ["Ga", 0.5, 0.5, 0.2334], ["Ga", 0.6667, 0.8333, 0.2334], ["Ga", 0.5, 0.0, 0.2334], ["Ga", 0.6667, 0.3333, 0.2334], ["Ga", 0.8333, 0.6667, 0.2334], ["Ga", 0.8333, 0.1667, 0.2334], ["N", 0.1667, 0.6667, 0.2478], ["N", 0.3333, 1.0, 0.2478], ["N", 0.1667, 0.1667, 0.2478], ["N", 0.3333, 0.5, 0.2478], ["N", 0.5, 0.8333, 0.2478], ["N", 0.5, 0.3333, 0.2478], ["N", 0.6667, 0.6667, 0.2478], ["N", 0.8333, 1.0, 0.2478], ["N", 0.6667, 0.1667, 0.2478], ["N", 0.8333, 0.5, 0.2478], ["N", 0.0, 0.8333, 0.2478], ["N", 1.0, 0.3333, 0.2478], ["H", 0.3333, 1.0, 0.2707], ["H", 0.1667, 0.1667, 0.2707], ["H", 0.3333, 0.5, 0.2707], ["H", 0.5, 0.8333, 0.2707], ["H", 0.6667, 0.6667, 0.2707], ["H", 0.6667, 0.1667, 0.2707], ["H", 0.8333, 0.5, 0.2707], ["H", 0.0, 0.8333, 0.2707], ["H", 1.0, 0.3333, 0.2707], ["Hf", 0.5928, 0.6847, 0.8081], ["O", 0.6502, 0.0828, 0.8375], ["O", 0.8412, 0.1751, 0.9582], ["N", 0.6731, 0.8188, 0.6735], ["Hf", 0.908, 0.7166, 0.8146], ["Hf", 0.3612, 0.6791, 0.7595], ["O", 0.5998, 0.4633, 0.892], ["O", 0.6587, 0.3305, 0.9564], ["Sc", 0.4808, 0.1531, 0.7558], ["N", 0.3393, 0.6706, 0.6737], ["N", 0.3752, 0.9882, 0.903], ["O", 0.7902, 0.5041, 0.822], ["O", 0.1849, 0.4939, 0.7792], ["N", 0.8418, 0.4917, 0.7313], ["Hf", 0.2071, 0.8652, 0.8737], ["O", 0.8471, 0.5004, 0.911], ["O", 0.8845, 0.3462, 0.7894], ["O", 0.5753, 0.0764, 0.7837], ["N", 0.1645, 0.8371, 0.6754], ["Hf", 0.8225, 0.3198, 0.9323], ["O", 0.9973, 0.3628, 0.9084], ["O", 0.5049, 0.8137, 0.9039], ["O", 0.1301, 0.153, 0.7299], ["O", 0.3227, 0.7913, 0.85], ["O", 0.8207, 0.0413, 0.7876], ["O", 0.6065, 0.3331, 0.7805], ["N", 0.028, 0.3445, 0.7291], ["Hf", 0.1673, 0.0014, 0.6965], ["N", 0.6628, 0.3331, 0.6734], ["Hf", 0.6627, 0.9884, 0.7532], ["Hf", 0.3585, 0.8342, 0.9337], ["O", 0.5441, 0.5312, 0.9585], ["O", 0.1462, 0.2306, 0.7867], ["N", 0.3494, 0.6524, 0.9558], ["Sc", 0.4581, 0.1515, 0.9358], ["O", 0.3582, 0.0373, 0.8444], ["O", 0.1511, 0.3359, 0.6733], ["Hf", 0.1727, 0.1751, 0.9284], ["O", 0.7319, 0.7237, 0.9146], ["N", 0.6827, 0.1526, 0.9083], ["O", 0.2906, 0.1297, 0.9601], ["O", 0.8677, 0.6517, 0.9605], ["O", 0.6528, 0.6412, 0.7228], ["Sc", 0.8263, 0.8276, 0.6982], ["Hf", 0.023, 0.3353, 0.8646], ["Hf", 0.5127, 0.6713, 0.6948], ["O", 0.9657, 0.0237, 0.9263], ["N", 0.1628, 0.6615, 0.7294], ["Hf", 0.0013, 0.496, 0.76], ["O", 0.009, 0.6678, 0.7808], ["O", 0.4946, 0.8216, 0.7262], ["O", 0.6654, 0.1534, 0.7302], ["N", 0.6642, 0.8712, 0.9574], ["O", 0.854, 0.683, 0.6742], ["O", 0.1827, 0.3085, 0.8944], ["Hf", 0.3978, 0.3835, 0.8774], ["O", 0.8718, 0.6895, 0.8624], ["Hf", 0.1958, 0.3506, 0.7474], ["Hf", 0.166, 0.5115, 0.6942], ["Hf", 0.4936, 0.3343, 0.6862], ["N", 0.5456, 0.812, 0.7832], ["Sc", 0.4578, 0.9053, 0.8128], ["O", 0.0245, 0.847, 0.7278], ["O", 0.3146, 0.9868, 0.7285], ["O", 0.4235, 0.5267, 0.7814], ["O", 0.8375, 0.9911, 0.7312], ["O", 0.4966, 0.3305, 0.7305], ["O", 0.5956, 0.2864, 0.8531], ["O", 0.3006, 0.0533, 0.7838], ["N", 0.1785, 0.3214, 0.9566], ["Hf", 0.7959, 0.3128, 0.7002], ["Hf", 0.169, 0.8568, 0.7627], ["O", 0.7972, 0.9653, 0.8814], ["Hf", 0.4032, 0.6813, 0.8664], ["Hf", 0.9973, 0.6636, 0.6993], ["Hf", 0.1929, 0.4738, 0.9298], ["O", 0.4754, 0.005, 0.9608], ["O", 0.0302, 0.9251, 0.7882], ["Hf", 0.7657, 0.4766, 0.8673], ["O", 0.4879, 0.0003, 0.6715], ["N", 0.459, 0.5472, 0.8419], ["Hf", 0.281, 0.4185, 0.8146], ["O", 0.1984, 0.4894, 0.8467], ["O", 0.1902, 0.8047, 0.9601], ["Sc", 0.0279, 0.666, 0.9345], ["O", 0.3834, 0.5421, 0.9025], ["O", 0.8411, 0.1875, 0.6739], ["N", 0.989, 0.4986, 0.6755], ["O", 0.2, 0.6834, 0.9055], ["Hf", 0.9112, 0.861, 0.8889], ["O", 0.3659, 0.234, 0.9077], ["O", 0.7307, 0.6474, 0.7837], ["Hf", 0.7143, 0.2892, 0.811], ["Hf", 0.6773, 0.5056, 0.75], ["Sc", 0.9899, 0.1668, 0.6954], ["Hf", 0.9831, 0.0497, 0.7657], ["Hf", 0.7677, 0.0159, 0.9257], ["O", 0.3225, 0.1654, 0.6718], ["Hf", 0.5421, 0.6908, 0.9343], ["O", 0.7977, 0.8244, 0.8267], ["O", 0.9651, 0.1672, 0.8415], ["O", 0.8663, 0.3669, 0.8557], ["Sc", 0.7005, 0.5371, 0.9334], ["O", 0.4881, 0.499, 0.6703], ["O", 0.0195, 0.4892, 0.9577], ["Hf", 0.5434, 0.1049, 0.8723], ["O", 0.0996, 0.9961, 0.8665], ["O", 0.1121, 0.8329, 0.83], ["N", 0.0017, 0.0033, 0.6759], ["O", 0.3324, 0.5245, 0.7253], ["Hf", 0.7812, 0.9958, 0.8362], ["O", 0.2923, 0.2648, 0.8387], ["O", 0.3019, 0.8016, 0.782], ["Hf", 0.206, 0.0542, 0.824], ["O", 0.0547, 0.8202, 0.9074], ["O", 0.5665, 0.8205, 0.8408], ["Sc", 0.3556, 0.8572, 0.6958]]}, "structure_after_r2scan": {"lattice_angstrom": [[9.567, 5.524, 0.0], [-9.567, 5.524, 0.0], [0.0, 0.0, 44.502]], "sites_fractional": [["Ga", 0.9967, 0.5009, 0.6317], ["Ga", 0.1641, 0.8335, 0.632], ["Ga", 0.9959, 0.9988, 0.6323], ["Ga", 0.164, 0.3345, 0.6301], ["Ga", 0.3336, 0.6716, 0.6308], ["Ga", 0.327, 0.1623, 0.6279], ["Ga", 0.4978, 0.5051, 0.627], ["Ga", 0.666, 0.8365, 0.6317], ["Ga", 0.4987, 0.001, 0.6308], ["Ga", 0.6678, 0.334, 0.6304], ["Ga", 0.8327, 0.6689, 0.6312], ["Ga", 0.8307, 0.1686, 0.6308], ["N", 0.164, 0.6674, 0.6165], ["N", 0.33, 0.9988, 0.6156], ["N", 0.1624, 0.167, 0.6162], ["N", 0.3291, 0.5013, 0.6155], ["N", 0.5004, 0.8352, 0.6157], ["N", 0.4969, 0.3332, 0.6166], ["N", 0.6677, 0.6688, 0.6157], ["N", 0.8327, 0.0032, 0.6167], ["N", 0.6657, 0.1676, 0.616], ["N", 0.8319, 0.5022, 0.6163], ["N", 0.9985, 0.835, 0.6163], ["N", 0.9975, 0.3351, 0.6162], ["Ga", 0.1662, 0.6669, 0.5728], ["Ga", 0.3327, 0.9987, 0.5721], ["Ga", 0.1651, 0.1664, 0.5723], ["Ga", 0.3319, 0.5004, 0.5719], ["Ga", 0.5004, 0.8335, 0.5724], ["Ga", 0.5001, 0.3331, 0.5721], ["Ga", 0.6682, 0.6681, 0.5721], ["Ga", 0.8334, 0.0004, 0.5728], ["Ga", 0.6666, 0.1663, 0.5723], ["Ga", 0.8338, 0.5009, 0.5725], ["Ga", 0.0003, 0.8338, 0.5727], ["Ga", 0.9993, 0.3338, 0.5725], ["N", 0.0, 0.5, 0.5577], ["N", 0.1667, 0.8333, 0.5577], ["N", 0.0, 0.0, 0.5577], ["N", 0.1667, 0.3333, 0.5577], ["N", 0.3333, 0.6667, 0.5577], ["N", 0.3333, 0.1667, 0.5577], ["N", 0.5, 0.5, 0.5577], ["N", 0.6667, 0.8333, 0.5577], ["N", 0.5, 0.0, 0.5577], ["N", 0.6667, 0.3333, 0.5577], ["N", 0.8333, 0.6667, 0.5577], ["N", 0.8333, 0.1667, 0.5577], ["Ga", 0.0, 0.5, 0.5138], ["Ga", 0.1667, 0.8333, 0.5138], ["Ga", 0.0, 0.0, 0.5138], ["Ga", 0.1667, 0.3333, 0.5138], ["Ga", 0.3333, 0.6667, 0.5138], ["Ga", 0.3333, 0.1667, 0.5138], ["Ga", 0.5, 0.5, 0.5138], ["Ga", 0.6667, 0.8333, 0.5138], ["Ga", 0.5, 0.0, 0.5138], ["Ga", 0.6667, 0.3333, 0.5138], ["Ga", 0.8333, 0.6667, 0.5138], ["Ga", 0.8333, 0.1667, 0.5138], ["N", 0.1667, 0.6667, 0.4994], ["N", 0.3333, 1.0, 0.4994], ["N", 0.1667, 0.1667, 0.4994], ["N", 0.3333, 0.5, 0.4994], ["N", 0.5, 0.8333, 0.4994], ["N", 0.5, 0.3333, 0.4994], ["N", 0.6667, 0.6667, 0.4994], ["N", 0.8333, 1.0, 0.4994], ["N", 0.6667, 0.1667, 0.4994], ["N", 0.8333, 0.5, 0.4994], ["N", 0.0, 0.8333, 0.4994], ["N", 1.0, 0.3333, 0.4994], ["Ga", 0.1667, 0.6667, 0.4554], ["Ga", 0.3333, 1.0, 0.4554], ["Ga", 0.1667, 0.1667, 0.4554], ["Ga", 0.3333, 0.5, 0.4554], ["Ga", 0.5, 0.8333, 0.4554], ["Ga", 0.5, 0.3333, 0.4554], ["Ga", 0.6667, 0.6667, 0.4554], ["Ga", 0.8333, 1.0, 0.4554], ["Ga", 0.6667, 0.1667, 0.4554], ["Ga", 0.8333, 0.5, 0.4554], ["Ga", 0.0, 0.8333, 0.4554], ["Ga", 1.0, 0.3333, 0.4554], ["N", 0.0, 0.5, 0.441], ["N", 0.1667, 0.8333, 0.441], ["N", 0.0, 0.0, 0.441], ["N", 0.1667, 0.3333, 0.441], ["N", 0.3333, 0.6667, 0.441], ["N", 0.3333, 0.1667, 0.441], ["N", 0.5, 0.5, 0.441], ["N", 0.6667, 0.8333, 0.441], ["N", 0.5, 0.0, 0.441], ["N", 0.6667, 0.3333, 0.441], ["N", 0.8333, 0.6667, 0.441], ["N", 0.8333, 0.1667, 0.441], ["Ga", 0.0, 0.5, 0.397], ["Ga", 0.1667, 0.8333, 0.397], ["Ga", 0.0, 0.0, 0.397], ["Ga", 0.1667, 0.3333, 0.397], ["Ga", 0.3333, 0.6667, 0.397], ["Ga", 0.3333, 0.1667, 0.397], ["Ga", 0.5, 0.5, 0.397], ["Ga", 0.6667, 0.8333, 0.397], ["Ga", 0.5, 0.0, 0.397], ["Ga", 0.6667, 0.3333, 0.397], ["Ga", 0.8333, 0.6667, 0.397], ["Ga", 0.8333, 0.1667, 0.397], ["N", 0.1667, 0.6667, 0.3827], ["N", 0.3333, 1.0, 0.3827], ["N", 0.1667, 0.1667, 0.3827], ["N", 0.3333, 0.5, 0.3827], ["N", 0.5, 0.8333, 0.3827], ["N", 0.5, 0.3333, 0.3827], ["N", 0.6667, 0.6667, 0.3827], ["N", 0.8333, 1.0, 0.3827], ["N", 0.6667, 0.1667, 0.3827], ["N", 0.8333, 0.5, 0.3827], ["N", 0.0, 0.8333, 0.3827], ["N", 1.0, 0.3333, 0.3827], ["H", 0.3333, 1.0, 0.3597], ["H", 0.1667, 0.1667, 0.3597], ["H", 0.3333, 0.5, 0.3597], ["H", 0.5, 0.8333, 0.3597], ["H", 0.6667, 0.6667, 0.3597], ["H", 0.6667, 0.1667, 0.3597], ["H", 0.8333, 0.5, 0.3597], ["H", 0.0, 0.8333, 0.3597], ["H", 1.0, 0.3333, 0.3597], ["Ga", 0.0059, 0.4986, 0.9996], ["Ga", 0.1745, 0.8314, 0.0002], ["Ga", 0.0011, 0.9985, 0.0072], ["Ga", 0.1706, 0.3324, 0.998], ["Ga", 0.3362, 0.6629, 0.9979], ["Ga", 0.328, 0.1605, 0.0005], ["Ga", 0.504, 0.5021, 0.9994], ["Ga", 0.6674, 0.8377, 0.9983], ["Ga", 0.5006, 0.9987, 0.001], ["Ga", 0.6663, 0.3323, 0.9993], ["Ga", 0.8372, 0.665, 0.0001], ["Ga", 0.8378, 0.1679, 0.9997], ["N", 0.1699, 0.6633, 0.0147], ["N", 0.3341, 0.9993, 0.0155], ["N", 0.1665, 0.1663, 0.0153], ["N", 0.3366, 0.4976, 0.0141], ["N", 0.4996, 0.8319, 0.0146], ["N", 0.4987, 0.3309, 0.0131], ["N", 0.6723, 0.671, 0.0138], ["N", 0.8352, 0.001, 0.0145], ["N", 0.6696, 0.1671, 0.0137], ["N", 0.8352, 0.4959, 0.0141], ["N", 0.0053, 0.8327, 0.0141], ["N", 0.0041, 0.3319, 0.0141], ["Ga", 0.1676, 0.6656, 0.0581], ["Ga", 0.3334, 0.9997, 0.0587], ["Ga", 0.1683, 0.169, 0.0592], ["Ga", 0.3338, 0.5003, 0.0577], ["Ga", 0.499, 0.8323, 0.058], ["Ga", 0.5002, 0.3336, 0.0577], ["Ga", 0.6672, 0.6675, 0.0577], ["Ga", 0.8314, 1.0, 0.059], ["Ga", 0.6669, 0.1669, 0.058], ["Ga", 0.8338, 0.4988, 0.058], ["Ga", 0.0009, 0.8315, 0.0589], ["Ga", 0.0011, 0.3336, 0.0578], ["N", 0.0, 0.5, 0.0727], ["N", 0.1667, 0.8333, 0.0727], ["N", 0.0, 0.0, 0.0727], ["N", 0.1667, 0.3333, 0.0727], ["N", 0.3333, 0.6667, 0.0727], ["N", 0.3333, 0.1667, 0.0727], ["N", 0.5, 0.5, 0.0727], ["N", 0.6667, 0.8333, 0.0727], ["N", 0.5, 0.0, 0.0727], ["N", 0.6667, 0.3333, 0.0727], ["N", 0.8333, 0.6667, 0.0727], ["N", 0.8333, 0.1667, 0.0727], ["Ga", 0.0, 0.5, 0.1167], ["Ga", 0.1667, 0.8333, 0.1167], ["Ga", 0.0, 0.0, 0.1167], ["Ga", 0.1667, 0.3333, 0.1167], ["Ga", 0.3333, 0.6667, 0.1167], ["Ga", 0.3333, 0.1667, 0.1167], ["Ga", 0.5, 0.5, 0.1167], ["Ga", 0.6667, 0.8333, 0.1167], ["Ga", 0.5, 0.0, 0.1167], ["Ga", 0.6667, 0.3333, 0.1167], ["Ga", 0.8333, 0.6667, 0.1167], ["Ga", 0.8333, 0.1667, 0.1167], ["N", 0.1667, 0.6667, 0.1311], ["N", 0.3333, 1.0, 0.1311], ["N", 0.1667, 0.1667, 0.1311], ["N", 0.3333, 0.5, 0.1311], ["N", 0.5, 0.8333, 0.1311], ["N", 0.5, 0.3333, 0.1311], ["N", 0.6667, 0.6667, 0.1311], ["N", 0.8333, 1.0, 0.1311], ["N", 0.6667, 0.1667, 0.1311], ["N", 0.8333, 0.5, 0.1311], ["N", 0.0, 0.8333, 0.1311], ["N", 1.0, 0.3333, 0.1311], ["Ga", 0.1667, 0.6667, 0.1751], ["Ga", 0.3333, 1.0, 0.1751], ["Ga", 0.1667, 0.1667, 0.1751], ["Ga", 0.3333, 0.5, 0.1751], ["Ga", 0.5, 0.8333, 0.1751], ["Ga", 0.5, 0.3333, 0.1751], ["Ga", 0.6667, 0.6667, 0.1751], ["Ga", 0.8333, 1.0, 0.1751], ["Ga", 0.6667, 0.1667, 0.1751], ["Ga", 0.8333, 0.5, 0.1751], ["Ga", 0.0, 0.8333, 0.1751], ["Ga", 1.0, 0.3333, 0.1751], ["N", 0.0, 0.5, 0.1895], ["N", 0.1667, 0.8333, 0.1895], ["N", 0.0, 0.0, 0.1895], ["N", 0.1667, 0.3333, 0.1895], ["N", 0.3333, 0.6667, 0.1895], ["N", 0.3333, 0.1667, 0.1895], ["N", 0.5, 0.5, 0.1895], ["N", 0.6667, 0.8333, 0.1895], ["N", 0.5, 0.0, 0.1895], ["N", 0.6667, 0.3333, 0.1895], ["N", 0.8333, 0.6667, 0.1895], ["N", 0.8333, 0.1667, 0.1895], ["Ga", 0.0, 0.5, 0.2334], ["Ga", 0.1667, 0.8333, 0.2334], ["Ga", 0.0, 0.0, 0.2334], ["Ga", 0.1667, 0.3333, 0.2334], ["Ga", 0.3333, 0.6667, 0.2334], ["Ga", 0.3333, 0.1667, 0.2334], ["Ga", 0.5, 0.5, 0.2334], ["Ga", 0.6667, 0.8333, 0.2334], ["Ga", 0.5, 0.0, 0.2334], ["Ga", 0.6667, 0.3333, 0.2334], ["Ga", 0.8333, 0.6667, 0.2334], ["Ga", 0.8333, 0.1667, 0.2334], ["N", 0.1667, 0.6667, 0.2478], ["N", 0.3333, 1.0, 0.2478], ["N", 0.1667, 0.1667, 0.2478], ["N", 0.3333, 0.5, 0.2478], ["N", 0.5, 0.8333, 0.2478], ["N", 0.5, 0.3333, 0.2478], ["N", 0.6667, 0.6667, 0.2478], ["N", 0.8333, 1.0, 0.2478], ["N", 0.6667, 0.1667, 0.2478], ["N", 0.8333, 0.5, 0.2478], ["N", 0.0, 0.8333, 0.2478], ["N", 1.0, 0.3333, 0.2478], ["H", 0.3333, 1.0, 0.2707], ["H", 0.1667, 0.1667, 0.2707], ["H", 0.3333, 0.5, 0.2707], ["H", 0.5, 0.8333, 0.2707], ["H", 0.6667, 0.6667, 0.2707], ["H", 0.6667, 0.1667, 0.2707], ["H", 0.8333, 0.5, 0.2707], ["H", 0.0, 0.8333, 0.2707], ["H", 1.0, 0.3333, 0.2707], ["Hf", 0.5906, 0.6832, 0.8083], ["O", 0.6487, 0.0825, 0.8369], ["O", 0.8393, 0.1742, 0.9578], ["N", 0.6707, 0.8172, 0.6732], ["Hf", 0.9066, 0.7169, 0.8145], ["Hf", 0.3591, 0.6782, 0.7595], ["O", 0.599, 0.4631, 0.8916], ["O", 0.6581, 0.3317, 0.9561], ["Sc", 0.4775, 0.1517, 0.7557], ["N", 0.3369, 0.6688, 0.6735], ["N", 0.3734, 0.9877, 0.9025], ["O", 0.7873, 0.5038, 0.8216], ["O", 0.1826, 0.4919, 0.7786], ["N", 0.8396, 0.4903, 0.7307], ["Hf", 0.2049, 0.8648, 0.8733], ["O", 0.8471, 0.5011, 0.9107], ["O", 0.878, 0.3428, 0.7883], ["O", 0.5714, 0.0742, 0.7833], ["N", 0.1629, 0.8378, 0.6751], ["Hf", 0.8217, 0.3202, 0.9322], ["O", 0.9961, 0.3646, 0.9082], ["O", 0.508, 0.8171, 0.9041], ["O", 0.1293, 0.1521, 0.7294], ["O", 0.3202, 0.7903, 0.8498], ["O", 0.8183, 0.0394, 0.7875], ["O", 0.6053, 0.3321, 0.78], ["N", 0.0273, 0.3425, 0.7286], ["Hf", 0.1663, 0.0026, 0.6967], ["N", 0.6585, 0.3322, 0.6732], ["Hf", 0.6609, 0.9873, 0.7533], ["Hf", 0.3577, 0.8354, 0.9336], ["O", 0.5432, 0.5304, 0.9583], ["O", 0.1441, 0.2279, 0.7866], ["N", 0.3485, 0.6525, 0.9555], ["Sc", 0.4572, 0.1525, 0.9352], ["O", 0.358, 0.0373, 0.8439], ["O", 0.1468, 0.3353, 0.6724], ["Hf", 0.172, 0.1739, 0.9279], ["O", 0.7295, 0.7222, 0.9141], ["N", 0.6839, 0.1553, 0.9074], ["O", 0.2902, 0.1306, 0.9598], ["O", 0.8665, 0.6535, 0.9601], ["O", 0.6512, 0.6375, 0.722], ["Sc", 0.8247, 0.8281, 0.6981], ["Hf", 0.0204, 0.3344, 0.8646], ["Hf", 0.5099, 0.6708, 0.695], ["O", 0.9647, 0.0236, 0.9259], ["N", 0.1618, 0.6623, 0.7289], ["Hf", 0.9998, 0.4952, 0.76], ["O", 0.0059, 0.6656, 0.7805], ["O", 0.4932, 0.8204, 0.7263], ["O", 0.6609, 0.1502, 0.7297], ["N", 0.6634, 0.8705, 0.9572], ["O", 0.8533, 0.6842, 0.6734], ["O", 0.1817, 0.3088, 0.8944], ["Hf", 0.3966, 0.3839, 0.8772], ["O", 0.8732, 0.6898, 0.8621], ["Hf", 0.1961, 0.3495, 0.7474], ["Hf", 0.1628, 0.51, 0.6943], ["Hf", 0.4909, 0.3359, 0.6865], ["N", 0.5426, 0.8098, 0.7831], ["Sc", 0.4549, 0.904, 0.8125], ["O", 0.0222, 0.8455, 0.727], ["O", 0.3125, 0.9861, 0.7283], ["O", 0.4212, 0.5242, 0.7815], ["O", 0.8359, 0.9918, 0.731], ["O", 0.4939, 0.3298, 0.7303], ["O", 0.5947, 0.2864, 0.8527], ["O", 0.2978, 0.0519, 0.7834], ["N", 0.177, 0.3206, 0.9561], ["Hf", 0.7908, 0.3106, 0.7002], ["Hf", 0.1657, 0.8547, 0.7626], ["O", 0.7977, 0.9671, 0.881], ["Hf", 0.403, 0.6835, 0.8667], ["Hf", 0.9937, 0.6635, 0.6991], ["Hf", 0.1918, 0.4735, 0.9295], ["O", 0.476, 0.0065, 0.9603], ["O", 0.026, 0.9222, 0.7873], ["Hf", 0.7656, 0.4767, 0.867], ["O", 0.4838, 0.9961, 0.671], ["N", 0.4537, 0.5463, 0.8419], ["Hf", 0.2775, 0.4171, 0.8146], ["O", 0.1924, 0.4875, 0.8461], ["O", 0.1896, 0.8073, 0.9598], ["Sc", 0.0271, 0.667, 0.9344], ["O", 0.3837, 0.5437, 0.9023], ["O", 0.8391, 0.1882, 0.6734], ["N", 0.987, 0.4986, 0.6752], ["O", 0.1987, 0.6834, 0.9056], ["Hf", 0.91, 0.861, 0.8887], ["O", 0.3635, 0.2317, 0.9071], ["O", 0.7286, 0.647, 0.7835], ["Hf", 0.7113, 0.2886, 0.8109], ["Hf", 0.6758, 0.5045, 0.7501], ["Sc", 0.9872, 0.1668, 0.6953], ["Hf", 0.9816, 0.0498, 0.7658], ["Hf", 0.7651, 0.0149, 0.9253], ["O", 0.3221, 0.1662, 0.6716], ["Hf", 0.5413, 0.69, 0.9342], ["O", 0.7965, 0.8249, 0.8264], ["O", 0.965, 0.1684, 0.8409], ["O", 0.8657, 0.3674, 0.8546], ["Sc", 0.6996, 0.5368, 0.9329], ["O", 0.4851, 0.4986, 0.6697], ["O", 0.0187, 0.4895, 0.9575], ["Hf", 0.5423, 0.1051, 0.8717], ["O", 0.0973, 0.9948, 0.866], ["O", 0.1123, 0.8344, 0.8292], ["N", 0.0007, 0.0034, 0.6754], ["O", 0.3309, 0.523, 0.725], ["Hf", 0.78, 0.9963, 0.8359], ["O", 0.2933, 0.265, 0.8385], ["O", 0.3006, 0.8015, 0.7815], ["Hf", 0.2059, 0.0554, 0.8237], ["O", 0.0528, 0.8196, 0.9071], ["O", 0.5653, 0.8207, 0.8406], ["Sc", 0.3532, 0.8564, 0.6962]]}, "definitions": "The barrier for holes is the channel's valence edge less the insulator's, and that for electrons is the insulator's conduction edge less the channel's. By our own rule, the glass's valence edge passes over one filled level for every 20 anions, which in oxides usually puts it 0.2 to 0.7 eV under the highest, and with nitrogen can put it further. Its conduction edge passes over up to as many empty levels that are spread over fewer than ten atoms.", "run_times": ["r²SCAN and HSE06 on the channel's crystal (4 atoms): 11 s on 16 vCPUs (Intel Xeon).", "melt, quench and vibrations of the glass with PET-MAD, 6 runs (109 atoms): 2,616 to 2,756 s each on 4 vCPUs (AMD EPYC).", "r²SCAN relaxation of the glass in the DFT code, 6 runs (109 atoms): 191 to 831 s each on 16 vCPUs (AMD EPYC, Intel Xeon).", "levels of the glass in the DFT code, once with HSE06 and twice with dielectric-dependent PBE0, 6 runs (109 atoms): 595 to 1,064 s each on 16 vCPUs (AMD EPYC, Intel Xeon).", "melt and quench of the insulator on the channel with PET-MAD, 10 runs (285 atoms): 974 to 1,470 s each on 16 vCPUs (AMD EPYC, Intel Xeon).", "r²SCAN relaxation of the stack in the DFT code, 10 runs (375 atoms): 334 to 789 s each on 16 vCPUs (AMD EPYC, Intel Xeon)."]}